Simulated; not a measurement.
{"material": "amorphous Y₀.₇Si₀.₃O₁.₆₅ on GaN", "family": "amorphous insulators on GaN and silicon carbide", "design": {"channel": "GaN", "host": "Y", "guest": "Si", "share": 0.3, "nitrogen": 0}, "what": "one periodic stack of amorphous Y₀.₇Si₀.₃O₁.₆₅ and GaN(0001), with two interfaces", "formula": "Ga120Y28H18N120O75Si12", "method": "Quenched from the melt with the learned potential PET-MAD, and partly relaxed in r²SCAN with the channel's inner planes held. The barriers use this stack's line-up, HSE06 edges for the channel, and dielectric-dependent PBE0 edges for the vibrating glass. The channel is two mirrored halves, whose backs are capped with hydrogen and face each other across a gap.", "check_against_measurements": {"summary": "Barriers for holes were compared with 18 photoemission values from three groups, mostly of simple oxides on GaN. A change of insulator within one group's values was 0.63 eV off, against 1.03 eV for predicting no change, but among the metal oxides alone it was hardly better than predicting no change. Barriers for electrons failed the same check (1.6 eV off, no better than no change), and oxynitrides, the interface's own dipole and the other properties are unchecked.", "properties": {"barrier for holes": {"bar": "missed, with an error in a change of 0.63 eV, where 0.5 was allowed and predicting no change gives 1.03", "least_change_taken_as_resolved": "0.65 eV"}}, "failed": {"barrier for electrons": "an error in a change of 1.63 eV, against a bar of 0.50 and 1.60 for predicting no change"}}, "known_limit": "Against 12 measured cases on GaN and SiC, ten of this method's conduction edges were within about 0.8 eV, as often high as low. MgO's was about 3 eV too low, and that of an oxide of Al and Ti 1.5 eV too high. So a change in the barrier for electrons between insulators was no better than predicting none.", "caveats": ["By our own rule, a cell is partly crystallised if its cations' strongest Bragg peak is over half a perfect crystal's. Glassy ones have 0.15 to 0.4 of it, and some lie between.", "The hybrid's gaps of these glasses can miss those of real films by about 2 eV either way. Silica's is 9.9 eV against a measured 8.9 (Afanas'ev and Stesmans, 2000), and MgO's barriers on GaN are 2.3 eV for holes and 0.1 for electrons, against a measured 1.2 and 2.8 (Supardan and colleagues, 2019)."], "quench_ps": 13.8, "partly_crystallised": false, "strongest_bragg_peak_of_the_cations": 0.306, "barriers_ev": {"electrons": 2.097, "holes": 1.3}, "r2scan_gap_at_one_k_point_ev": 2.316, "largest_force_left_ev_angstrom": 0.089, "structure_from_learned_potential": {"lattice_angstrom": [[9.567, 5.524, 0.0], [-9.567, 5.524, 0.0], [0.0, 0.0, 46.165]], "sites_fractional": [["Ga", 0.9999, 0.508, 0.6105], ["Ga", 0.1687, 0.8324, 0.6043], ["Ga", 0.9976, 0.9976, 0.6005], ["Ga", 0.1664, 0.3322, 0.6087], ["Ga", 0.3332, 0.6702, 0.6084], ["Ga", 0.3345, 0.1657, 0.6077], ["Ga", 0.4936, 0.4978, 0.6091], ["Ga", 0.6639, 0.8291, 0.6088], ["Ga", 0.5018, 0.0018, 0.6035], ["Ga", 0.6686, 0.3361, 0.6111], ["Ga", 0.8272, 0.6617, 0.6082], ["Ga", 0.8339, 0.1715, 0.6096], ["N", 0.1658, 0.6659, 0.5931], ["N", 0.3334, 0.0016, 0.592], ["N", 0.1666, 0.1643, 0.5937], ["N", 0.3297, 0.4997, 0.5939], ["N", 0.5023, 0.834, 0.5933], ["N", 0.4991, 0.3328, 0.5953], ["N", 0.6626, 0.6643, 0.594], ["N", 0.8314, 0.0008, 0.5947], ["N", 0.6692, 0.1703, 0.5937], ["N", 0.8324, 0.5005, 0.5939], ["N", 0.9979, 0.8306, 0.5937], ["N", 0.0007, 0.3371, 0.5958], ["Ga", 0.1663, 0.6648, 0.5514], ["Ga", 0.3335, 0.0008, 0.5504], ["Ga", 0.1686, 0.1685, 0.5508], ["Ga", 0.3334, 0.5003, 0.552], ["Ga", 0.4998, 0.8323, 0.5513], ["Ga", 0.5013, 0.3341, 0.5525], ["Ga", 0.6658, 0.6659, 0.552], ["Ga", 0.8306, 0.0002, 0.5512], ["Ga", 0.668, 0.1688, 0.5517], ["Ga", 0.8333, 0.4994, 0.5522], ["Ga", 0.9991, 0.8308, 0.5505], ["Ga", 0.0003, 0.3347, 0.5528], ["N", 0.0, 0.5, 0.5376], ["N", 0.1667, 0.8333, 0.5376], ["N", 0.0, 0.0, 0.5376], ["N", 0.1667, 0.3333, 0.5376], ["N", 0.3333, 0.6667, 0.5376], ["N", 0.3333, 0.1667, 0.5376], ["N", 0.5, 0.5, 0.5376], ["N", 0.6667, 0.8333, 0.5376], ["N", 0.5, 0.0, 0.5376], ["N", 0.6667, 0.3333, 0.5376], ["N", 0.8333, 0.6667, 0.5376], ["N", 0.8333, 0.1667, 0.5376], ["Ga", 0.0, 0.5, 0.4952], ["Ga", 0.1667, 0.8333, 0.4952], ["Ga", 0.0, 0.0, 0.4952], ["Ga", 0.1667, 0.3333, 0.4952], ["Ga", 0.3333, 0.6667, 0.4952], ["Ga", 0.3333, 0.1667, 0.4952], ["Ga", 0.5, 0.5, 0.4952], ["Ga", 0.6667, 0.8333, 0.4952], ["Ga", 0.5, 0.0, 0.4952], ["Ga", 0.6667, 0.3333, 0.4952], ["Ga", 0.8333, 0.6667, 0.4952], ["Ga", 0.8333, 0.1667, 0.4952], ["N", 0.1667, 0.6667, 0.4814], ["N", 0.3333, 1.0, 0.4814], ["N", 0.1667, 0.1667, 0.4814], ["N", 0.3333, 0.5, 0.4814], ["N", 0.5, 0.8333, 0.4814], ["N", 0.5, 0.3333, 0.4814], ["N", 0.6667, 0.6667, 0.4814], ["N", 0.8333, 1.0, 0.4814], ["N", 0.6667, 0.1667, 0.4814], ["N", 0.8333, 0.5, 0.4814], ["N", 0.0, 0.8333, 0.4814], ["N", 1.0, 0.3333, 0.4814], ["Ga", 0.1667, 0.6667, 0.439], ["Ga", 0.3333, 1.0, 0.439], ["Ga", 0.1667, 0.1667, 0.439], ["Ga", 0.3333, 0.5, 0.439], ["Ga", 0.5, 0.8333, 0.439], ["Ga", 0.5, 0.3333, 0.439], ["Ga", 0.6667, 0.6667, 0.439], ["Ga", 0.8333, 1.0, 0.439], ["Ga", 0.6667, 0.1667, 0.439], ["Ga", 0.8333, 0.5, 0.439], ["Ga", 0.0, 0.8333, 0.439], ["Ga", 1.0, 0.3333, 0.439], ["N", 0.0, 0.5, 0.4251], ["N", 0.1667, 0.8333, 0.4251], ["N", 0.0, 0.0, 0.4251], ["N", 0.1667, 0.3333, 0.4251], ["N", 0.3333, 0.6667, 0.4251], ["N", 0.3333, 0.1667, 0.4251], ["N", 0.5, 0.5, 0.4251], ["N", 0.6667, 0.8333, 0.4251], ["N", 0.5, 0.0, 0.4251], ["N", 0.6667, 0.3333, 0.4251], ["N", 0.8333, 0.6667, 0.4251], ["N", 0.8333, 0.1667, 0.4251], ["Ga", 0.0, 0.5, 0.3827], ["Ga", 0.1667, 0.8333, 0.3827], ["Ga", 0.0, 0.0, 0.3827], ["Ga", 0.1667, 0.3333, 0.3827], ["Ga", 0.3333, 0.6667, 0.3827], ["Ga", 0.3333, 0.1667, 0.3827], ["Ga", 0.5, 0.5, 0.3827], ["Ga", 0.6667, 0.8333, 0.3827], ["Ga", 0.5, 0.0, 0.3827], ["Ga", 0.6667, 0.3333, 0.3827], ["Ga", 0.8333, 0.6667, 0.3827], ["Ga", 0.8333, 0.1667, 0.3827], ["N", 0.1667, 0.6667, 0.3689], ["N", 0.3333, 1.0, 0.3689], ["N", 0.1667, 0.1667, 0.3689], ["N", 0.3333, 0.5, 0.3689], ["N", 0.5, 0.8333, 0.3689], ["N", 0.5, 0.3333, 0.3689], ["N", 0.6667, 0.6667, 0.3689], ["N", 0.8333, 1.0, 0.3689], ["N", 0.6667, 0.1667, 0.3689], ["N", 0.8333, 0.5, 0.3689], ["N", 0.0, 0.8333, 0.3689], ["N", 1.0, 0.3333, 0.3689], ["H", 0.3333, 1.0, 0.3468], ["H", 0.1667, 0.1667, 0.3468], ["H", 0.3333, 0.5, 0.3468], ["H", 0.5, 0.8333, 0.3468], ["H", 0.6667, 0.6667, 0.3468], ["H", 0.6667, 0.1667, 0.3468], ["H", 0.8333, 0.5, 0.3468], ["H", 0.0, 0.8333, 0.3468], ["H", 1.0, 0.3333, 0.3468], ["Ga", 0.0002, 0.5004, 0.9982], ["Ga", 0.1641, 0.8293, 0.9985], ["Ga", 0.0011, 0.9996, 0.002], ["Ga", 0.1664, 0.3346, 0.0015], ["Ga", 0.3373, 0.6666, 0.9985], ["Ga", 0.3345, 0.1716, 0.0017], ["Ga", 0.4991, 0.5003, 0.0026], ["Ga", 0.6666, 0.8372, 0.0023], ["Ga", 0.4933, 0.9988, 0.9988], ["Ga", 0.6688, 0.3336, 0.9986], ["Ga", 0.8287, 0.6664, 0.9976], ["Ga", 0.8318, 0.1662, 0.0023], ["N", 0.1676, 0.6652, 0.013], ["N", 0.3275, 0.0003, 0.0135], ["N", 0.1664, 0.1679, 0.0148], ["N", 0.3321, 0.4997, 0.0151], ["N", 0.4995, 0.8364, 0.0138], ["N", 0.5039, 0.3345, 0.0142], ["N", 0.665, 0.6687, 0.014], ["N", 0.8342, 0.0011, 0.0156], ["N", 0.6639, 0.165, 0.0136], ["N", 0.8343, 0.5018, 0.0128], ["N", 0.9975, 0.8298, 0.013], ["N", 0.9992, 0.3342, 0.0135], ["Ga", 0.1669, 0.6664, 0.0554], ["Ga", 0.3323, 0.9994, 0.0559], ["Ga", 0.1668, 0.1669, 0.0569], ["Ga", 0.3331, 0.5007, 0.0567], ["Ga", 0.4994, 0.8337, 0.056], ["Ga", 0.5012, 0.3333, 0.0565], ["Ga", 0.6674, 0.6671, 0.0564], ["Ga", 0.8335, 0.0002, 0.0572], ["Ga", 0.6655, 0.1663, 0.056], ["Ga", 0.8338, 0.5004, 0.0553], ["Ga", 0.9998, 0.8319, 0.0557], ["Ga", 0.0001, 0.3343, 0.0563], ["N", 0.0, 0.5, 0.0701], ["N", 0.1667, 0.8333, 0.0701], ["N", 0.0, 0.0, 0.0701], ["N", 0.1667, 0.3333, 0.0701], ["N", 0.3333, 0.6667, 0.0701], ["N", 0.3333, 0.1667, 0.0701], ["N", 0.5, 0.5, 0.0701], ["N", 0.6667, 0.8333, 0.0701], ["N", 0.5, 0.0, 0.0701], ["N", 0.6667, 0.3333, 0.0701], ["N", 0.8333, 0.6667, 0.0701], ["N", 0.8333, 0.1667, 0.0701], ["Ga", 0.0, 0.5, 0.1125], ["Ga", 0.1667, 0.8333, 0.1125], ["Ga", 0.0, 0.0, 0.1125], ["Ga", 0.1667, 0.3333, 0.1125], ["Ga", 0.3333, 0.6667, 0.1125], ["Ga", 0.3333, 0.1667, 0.1125], ["Ga", 0.5, 0.5, 0.1125], ["Ga", 0.6667, 0.8333, 0.1125], ["Ga", 0.5, 0.0, 0.1125], ["Ga", 0.6667, 0.3333, 0.1125], ["Ga", 0.8333, 0.6667, 0.1125], ["Ga", 0.8333, 0.1667, 0.1125], ["N", 0.1667, 0.6667, 0.1264], ["N", 0.3333, 1.0, 0.1264], ["N", 0.1667, 0.1667, 0.1264], ["N", 0.3333, 0.5, 0.1264], ["N", 0.5, 0.8333, 0.1264], ["N", 0.5, 0.3333, 0.1264], ["N", 0.6667, 0.6667, 0.1264], ["N", 0.8333, 1.0, 0.1264], ["N", 0.6667, 0.1667, 0.1264], ["N", 0.8333, 0.5, 0.1264], ["N", 0.0, 0.8333, 0.1264], ["N", 1.0, 0.3333, 0.1264], ["Ga", 0.1667, 0.6667, 0.1688], ["Ga", 0.3333, 1.0, 0.1688], ["Ga", 0.1667, 0.1667, 0.1688], ["Ga", 0.3333, 0.5, 0.1688], ["Ga", 0.5, 0.8333, 0.1688], ["Ga", 0.5, 0.3333, 0.1688], ["Ga", 0.6667, 0.6667, 0.1688], ["Ga", 0.8333, 1.0, 0.1688], ["Ga", 0.6667, 0.1667, 0.1688], ["Ga", 0.8333, 0.5, 0.1688], ["Ga", 0.0, 0.8333, 0.1688], ["Ga", 1.0, 0.3333, 0.1688], ["N", 0.0, 0.5, 0.1826], ["N", 0.1667, 0.8333, 0.1826], ["N", 0.0, 0.0, 0.1826], ["N", 0.1667, 0.3333, 0.1826], ["N", 0.3333, 0.6667, 0.1826], ["N", 0.3333, 0.1667, 0.1826], ["N", 0.5, 0.5, 0.1826], ["N", 0.6667, 0.8333, 0.1826], ["N", 0.5, 0.0, 0.1826], ["N", 0.6667, 0.3333, 0.1826], ["N", 0.8333, 0.6667, 0.1826], ["N", 0.8333, 0.1667, 0.1826], ["Ga", 0.0, 0.5, 0.225], ["Ga", 0.1667, 0.8333, 0.225], ["Ga", 0.0, 0.0, 0.225], ["Ga", 0.1667, 0.3333, 0.225], ["Ga", 0.3333, 0.6667, 0.225], ["Ga", 0.3333, 0.1667, 0.225], ["Ga", 0.5, 0.5, 0.225], ["Ga", 0.6667, 0.8333, 0.225], ["Ga", 0.5, 0.0, 0.225], ["Ga", 0.6667, 0.3333, 0.225], ["Ga", 0.8333, 0.6667, 0.225], ["Ga", 0.8333, 0.1667, 0.225], ["N", 0.1667, 0.6667, 0.2389], ["N", 0.3333, 1.0, 0.2389], ["N", 0.1667, 0.1667, 0.2389], ["N", 0.3333, 0.5, 0.2389], ["N", 0.5, 0.8333, 0.2389], ["N", 0.5, 0.3333, 0.2389], ["N", 0.6667, 0.6667, 0.2389], ["N", 0.8333, 1.0, 0.2389], ["N", 0.6667, 0.1667, 0.2389], ["N", 0.8333, 0.5, 0.2389], ["N", 0.0, 0.8333, 0.2389], ["N", 1.0, 0.3333, 0.2389], ["H", 0.3333, 1.0, 0.261], ["H", 0.1667, 0.1667, 0.261], ["H", 0.3333, 0.5, 0.261], ["H", 0.5, 0.8333, 0.261], ["H", 0.6667, 0.6667, 0.261], ["H", 0.6667, 0.1667, 0.261], ["H", 0.8333, 0.5, 0.261], ["H", 0.0, 0.8333, 0.261], ["H", 1.0, 0.3333, 0.261], ["O", 0.0878, 0.3654, 0.8336], ["O", 0.7866, 0.9448, 0.8476], ["Si", 0.1215, 0.2502, 0.8482], ["O", 0.0057, 0.4939, 0.9577], ["O", 0.2011, 0.8101, 0.7948], ["Si", 0.9939, 0.675, 0.8687], ["O", 0.1501, 0.4854, 0.9027], ["Y", 0.5621, 0.8606, 0.8517], ["O", 0.5077, 0.7261, 0.8994], ["O", 0.5125, 0.2683, 0.8414], ["O", 0.4795, 0.9998, 0.644], ["O", 0.5765, 0.8428, 0.8044], ["O", 0.0273, 0.9459, 0.682], ["O", 0.9982, 0.5396, 0.6495], ["Si", 0.0612, 0.3125, 0.7225], ["O", 0.8357, 0.1426, 0.9614], ["O", 0.4622, 0.5929, 0.7063], ["O", 0.3223, 0.122, 0.6485], ["O", 0.7459, 0.7977, 0.7584], ["O", 0.3579, 0.6768, 0.8467], ["Y", 0.0783, 0.8998, 0.8103], ["O", 0.8407, 0.3155, 0.9078], ["Y", 0.1894, 0.6533, 0.9348], ["O", 0.0542, 0.5946, 0.849], ["O", 0.1665, 0.8211, 0.9585], ["O", 0.3414, 0.9545, 0.6908], ["Si", 0.697, 0.5878, 0.8782], ["O", 0.3334, 0.7185, 0.7608], ["Si", 0.7501, 0.1071, 0.7287], ["Y", 0.9315, 0.3749, 0.8636], ["O", 0.03, 0.8266, 0.8567], ["Y", 0.9484, 0.9647, 0.8787], ["O", 0.4704, 0.1224, 0.9068], ["O", 0.3303, 0.2067, 0.9607], ["O", 0.6907, 0.3421, 0.6495], ["Si", 0.76, 0.6805, 0.7769], ["O", 0.9466, 0.5594, 0.712], ["Y", 0.6494, 0.997, 0.6707], ["O", 0.1864, 0.3371, 0.9606], ["O", 0.0192, 0.5018, 0.782], ["O", 0.9857, 0.0091, 0.9624], ["Y", 0.3474, 0.5391, 0.8804], ["Y", 0.4621, 0.4233, 0.8161], ["O", 0.3101, 0.1498, 0.7159], ["O", 0.4727, 0.0135, 0.9601], ["Y", 0.644, 0.1512, 0.9327], ["Y", 0.2986, 0.5133, 0.6716], ["O", 0.3353, 0.6821, 0.6472], ["Si", 0.8453, 0.0021, 0.9505], ["Si", 0.8138, 0.5662, 0.7258], ["O", 0.2911, 0.3352, 0.8538], ["O", 0.7904, 0.6471, 0.9588], ["Y", 0.6455, 0.6547, 0.6741], ["Y", 0.2812, 0.0172, 0.9347], ["Y", 0.2027, 0.585, 0.8132], ["Y", 0.175, 0.1565, 0.6792], ["O", 0.7006, 0.8638, 0.9613], ["Y", 0.9367, 0.9261, 0.7279], ["Y", 0.0176, 0.2889, 0.9243], ["Y", 0.8053, 0.9527, 0.7995], ["Y", 0.4219, 0.589, 0.7539], ["Si", 0.3356, 0.9842, 0.6567], ["O", 0.3425, 0.3717, 0.9145], ["Y", 0.0046, 0.7308, 0.6742], ["O", 0.0669, 0.1674, 0.7216], ["O", 0.1908, 0.0699, 0.8984], ["O", 0.1852, 0.3067, 0.6472], ["O", 0.0777, 0.3868, 0.6921], ["O", 0.5979, 0.2242, 0.79], ["O", 0.3968, 0.02, 0.7468], ["O", 0.8637, 0.6356, 0.7587], ["O", 0.1863, 0.4085, 0.7446], ["O", 0.6808, 0.0652, 0.7603], ["Si", 0.2882, 0.9938, 0.7209], ["O", 0.3545, 0.2566, 0.7821], ["O", 0.8213, 0.1662, 0.6495], ["O", 0.772, 0.9892, 0.7122], ["O", 0.031, 0.996, 0.7728], ["O", 0.3559, 0.6662, 0.9598], ["O", 0.7599, 0.2694, 0.8326], ["O", 0.4793, 0.5032, 0.6485], ["O", 0.6036, 0.545, 0.7794], ["O", 0.6319, 0.4826, 0.9064], ["O", 0.6874, 0.3282, 0.9591], ["O", 0.0872, 0.1054, 0.8316], ["Y", 0.3966, 0.2431, 0.8837], ["O", 0.0269, 0.669, 0.9031], ["Y", 0.8414, 0.2955, 0.7842], ["Y", 0.4931, 0.253, 0.7508], ["O", 0.6657, 0.8322, 0.649], ["O", 0.1319, 0.8627, 0.727], ["O", 0.5137, 0.0279, 0.8307], ["O", 0.5691, 0.5541, 0.8564], ["O", 0.7757, 0.7419, 0.8937], ["Y", 0.1183, 0.6801, 0.7541], ["Si", 0.5912, 0.1962, 0.8255], ["Si", 0.3338, 0.3504, 0.9488], ["O", 0.1917, 0.8519, 0.6446], ["O", 0.8465, 0.7572, 0.8059], ["O", 0.8998, 0.262, 0.7347], ["O", 0.8214, 0.5588, 0.866], ["O", 0.8135, 0.6919, 0.7071], ["O", 0.8277, 0.6801, 0.6474], ["Y", 0.1457, 0.2309, 0.7773], ["O", 0.4737, 0.4833, 0.9623], ["O", 0.6759, 0.1549, 0.7045], ["Y", 0.6138, 0.6723, 0.9325], ["O", 0.6738, 0.4196, 0.7268], ["Y", 0.851, 0.3578, 0.6761], ["Y", 0.8296, 0.5108, 0.9314], ["Y", 0.4604, 0.9296, 0.7835], ["O", 0.934, 0.1755, 0.7909], ["O", 0.8569, 0.0291, 0.9164], ["O", 0.3184, 0.4793, 0.7956], ["O", 0.0263, 0.2135, 0.8776]]}, "structure_after_r2scan": {"lattice_angstrom": [[9.567, 5.524, 0.0], [-9.567, 5.524, 0.0], [0.0, 0.0, 46.165]], "sites_fractional": [["Ga", 0.0004, 0.5072, 0.6104], ["Ga", 0.1688, 0.8314, 0.6043], ["Ga", 0.9982, 0.9971, 0.6011], ["Ga", 0.1679, 0.3315, 0.6089], ["Ga", 0.3333, 0.6687, 0.6084], ["Ga", 0.3355, 0.1645, 0.6078], ["Ga", 0.4948, 0.4975, 0.6094], ["Ga", 0.6642, 0.8286, 0.6089], ["Ga", 0.5025, 0.0006, 0.6034], ["Ga", 0.6696, 0.335, 0.6112], ["Ga", 0.8276, 0.661, 0.6085], ["Ga", 0.8344, 0.1708, 0.6096], ["N", 0.1663, 0.6653, 0.593], ["N", 0.3339, 0.0007, 0.592], ["N", 0.1678, 0.1636, 0.5939], ["N", 0.3309, 0.499, 0.5939], ["N", 0.5023, 0.8328, 0.5932], ["N", 0.4998, 0.3321, 0.5955], ["N", 0.6635, 0.6641, 0.5941], ["N", 0.832, 0.0003, 0.5948], ["N", 0.6695, 0.1693, 0.5937], ["N", 0.8328, 0.5, 0.5939], ["N", 0.9983, 0.83, 0.5937], ["N", 0.0018, 0.3365, 0.5959], ["Ga", 0.1663, 0.6647, 0.5514], ["Ga", 0.3336, 0.0007, 0.5504], ["Ga", 0.1687, 0.1684, 0.551], ["Ga", 0.3335, 0.5002, 0.5521], ["Ga", 0.4999, 0.832, 0.5514], ["Ga", 0.5014, 0.3341, 0.5527], ["Ga", 0.6658, 0.6659, 0.5521], ["Ga", 0.8308, 0.0002, 0.5514], ["Ga", 0.6681, 0.1689, 0.5518], ["Ga", 0.8333, 0.4994, 0.5523], ["Ga", 0.999, 0.8308, 0.5508], ["Ga", 0.0005, 0.3347, 0.5529], ["N", 0.0, 0.5, 0.5376], ["N", 0.1667, 0.8333, 0.5376], ["N", 0.0, 0.0, 0.5376], ["N", 0.1667, 0.3333, 0.5376], ["N", 0.3333, 0.6667, 0.5376], ["N", 0.3333, 0.1667, 0.5376], ["N", 0.5, 0.5, 0.5376], ["N", 0.6667, 0.8333, 0.5376], ["N", 0.5, 0.0, 0.5376], ["N", 0.6667, 0.3333, 0.5376], ["N", 0.8333, 0.6667, 0.5376], ["N", 0.8333, 0.1667, 0.5376], ["Ga", 0.0, 0.5, 0.4952], ["Ga", 0.1667, 0.8333, 0.4952], ["Ga", 0.0, 0.0, 0.4952], ["Ga", 0.1667, 0.3333, 0.4952], ["Ga", 0.3333, 0.6667, 0.4952], ["Ga", 0.3333, 0.1667, 0.4952], ["Ga", 0.5, 0.5, 0.4952], ["Ga", 0.6667, 0.8333, 0.4952], ["Ga", 0.5, 0.0, 0.4952], ["Ga", 0.6667, 0.3333, 0.4952], ["Ga", 0.8333, 0.6667, 0.4952], ["Ga", 0.8333, 0.1667, 0.4952], ["N", 0.1667, 0.6667, 0.4814], ["N", 0.3333, 1.0, 0.4814], ["N", 0.1667, 0.1667, 0.4814], ["N", 0.3333, 0.5, 0.4814], ["N", 0.5, 0.8333, 0.4814], ["N", 0.5, 0.3333, 0.4814], ["N", 0.6667, 0.6667, 0.4814], ["N", 0.8333, 1.0, 0.4814], ["N", 0.6667, 0.1667, 0.4814], ["N", 0.8333, 0.5, 0.4814], ["N", 0.0, 0.8333, 0.4814], ["N", 1.0, 0.3333, 0.4814], ["Ga", 0.1667, 0.6667, 0.439], ["Ga", 0.3333, 1.0, 0.439], ["Ga", 0.1667, 0.1667, 0.439], ["Ga", 0.3333, 0.5, 0.439], ["Ga", 0.5, 0.8333, 0.439], ["Ga", 0.5, 0.3333, 0.439], ["Ga", 0.6667, 0.6667, 0.439], ["Ga", 0.8333, 1.0, 0.439], ["Ga", 0.6667, 0.1667, 0.439], ["Ga", 0.8333, 0.5, 0.439], ["Ga", 0.0, 0.8333, 0.439], ["Ga", 1.0, 0.3333, 0.439], ["N", 0.0, 0.5, 0.4251], ["N", 0.1667, 0.8333, 0.4251], ["N", 0.0, 0.0, 0.4251], ["N", 0.1667, 0.3333, 0.4251], ["N", 0.3333, 0.6667, 0.4251], ["N", 0.3333, 0.1667, 0.4251], ["N", 0.5, 0.5, 0.4251], ["N", 0.6667, 0.8333, 0.4251], ["N", 0.5, 0.0, 0.4251], ["N", 0.6667, 0.3333, 0.4251], ["N", 0.8333, 0.6667, 0.4251], ["N", 0.8333, 0.1667, 0.4251], ["Ga", 0.0, 0.5, 0.3827], ["Ga", 0.1667, 0.8333, 0.3827], ["Ga", 0.0, 0.0, 0.3827], ["Ga", 0.1667, 0.3333, 0.3827], ["Ga", 0.3333, 0.6667, 0.3827], ["Ga", 0.3333, 0.1667, 0.3827], ["Ga", 0.5, 0.5, 0.3827], ["Ga", 0.6667, 0.8333, 0.3827], ["Ga", 0.5, 0.0, 0.3827], ["Ga", 0.6667, 0.3333, 0.3827], ["Ga", 0.8333, 0.6667, 0.3827], ["Ga", 0.8333, 0.1667, 0.3827], ["N", 0.1667, 0.6667, 0.3689], ["N", 0.3333, 1.0, 0.3689], ["N", 0.1667, 0.1667, 0.3689], ["N", 0.3333, 0.5, 0.3689], ["N", 0.5, 0.8333, 0.3689], ["N", 0.5, 0.3333, 0.3689], ["N", 0.6667, 0.6667, 0.3689], ["N", 0.8333, 1.0, 0.3689], ["N", 0.6667, 0.1667, 0.3689], ["N", 0.8333, 0.5, 0.3689], ["N", 0.0, 0.8333, 0.3689], ["N", 1.0, 0.3333, 0.3689], ["H", 0.3333, 1.0, 0.3468], ["H", 0.1667, 0.1667, 0.3468], ["H", 0.3333, 0.5, 0.3468], ["H", 0.5, 0.8333, 0.3468], ["H", 0.6667, 0.6667, 0.3468], ["H", 0.6667, 0.1667, 0.3468], ["H", 0.8333, 0.5, 0.3468], ["H", 0.0, 0.8333, 0.3468], ["H", 1.0, 0.3333, 0.3468], ["Ga", 0.0013, 0.5011, 0.9982], ["Ga", 0.1656, 0.8297, 0.9984], ["Ga", 0.0019, 0.0001, 0.0019], ["Ga", 0.1672, 0.3348, 0.0015], ["Ga", 0.3383, 0.667, 0.9986], ["Ga", 0.3352, 0.1717, 0.0016], ["Ga", 0.4997, 0.5002, 0.0024], ["Ga", 0.6674, 0.8372, 0.0021], ["Ga", 0.495, 0.9996, 0.9987], ["Ga", 0.6702, 0.3343, 0.9983], ["Ga", 0.8297, 0.6664, 0.9974], ["Ga", 0.8328, 0.1665, 0.0022], ["N", 0.1688, 0.6656, 0.0131], ["N", 0.329, 0.0011, 0.0134], ["N", 0.1673, 0.1682, 0.0147], ["N", 0.3329, 0.4996, 0.015], ["N", 0.5008, 0.8368, 0.0137], ["N", 0.5048, 0.3347, 0.014], ["N", 0.6657, 0.6687, 0.0138], ["N", 0.8349, 0.0013, 0.0155], ["N", 0.6655, 0.1661, 0.0136], ["N", 0.8353, 0.5023, 0.0128], ["N", 0.9985, 0.8303, 0.0129], ["N", 0.0002, 0.3345, 0.0134], ["Ga", 0.167, 0.6664, 0.0554], ["Ga", 0.3324, 0.9995, 0.0558], ["Ga", 0.1668, 0.167, 0.0568], ["Ga", 0.3332, 0.5007, 0.0567], ["Ga", 0.4995, 0.8338, 0.056], ["Ga", 0.5014, 0.3334, 0.0564], ["Ga", 0.6674, 0.6671, 0.0563], ["Ga", 0.8335, 0.0002, 0.0571], ["Ga", 0.6657, 0.1665, 0.0558], ["Ga", 0.8339, 0.5006, 0.0552], ["Ga", 0.9998, 0.8318, 0.0555], ["Ga", 0.0003, 0.3344, 0.0562], ["N", 0.0, 0.5, 0.0701], ["N", 0.1667, 0.8333, 0.0701], ["N", 0.0, 0.0, 0.0701], ["N", 0.1667, 0.3333, 0.0701], ["N", 0.3333, 0.6667, 0.0701], ["N", 0.3333, 0.1667, 0.0701], ["N", 0.5, 0.5, 0.0701], ["N", 0.6667, 0.8333, 0.0701], ["N", 0.5, 0.0, 0.0701], ["N", 0.6667, 0.3333, 0.0701], ["N", 0.8333, 0.6667, 0.0701], ["N", 0.8333, 0.1667, 0.0701], ["Ga", 0.0, 0.5, 0.1125], ["Ga", 0.1667, 0.8333, 0.1125], ["Ga", 0.0, 0.0, 0.1125], ["Ga", 0.1667, 0.3333, 0.1125], ["Ga", 0.3333, 0.6667, 0.1125], ["Ga", 0.3333, 0.1667, 0.1125], ["Ga", 0.5, 0.5, 0.1125], ["Ga", 0.6667, 0.8333, 0.1125], ["Ga", 0.5, 0.0, 0.1125], ["Ga", 0.6667, 0.3333, 0.1125], ["Ga", 0.8333, 0.6667, 0.1125], ["Ga", 0.8333, 0.1667, 0.1125], ["N", 0.1667, 0.6667, 0.1264], ["N", 0.3333, 1.0, 0.1264], ["N", 0.1667, 0.1667, 0.1264], ["N", 0.3333, 0.5, 0.1264], ["N", 0.5, 0.8333, 0.1264], ["N", 0.5, 0.3333, 0.1264], ["N", 0.6667, 0.6667, 0.1264], ["N", 0.8333, 1.0, 0.1264], ["N", 0.6667, 0.1667, 0.1264], ["N", 0.8333, 0.5, 0.1264], ["N", 0.0, 0.8333, 0.1264], ["N", 1.0, 0.3333, 0.1264], ["Ga", 0.1667, 0.6667, 0.1688], ["Ga", 0.3333, 1.0, 0.1688], ["Ga", 0.1667, 0.1667, 0.1688], ["Ga", 0.3333, 0.5, 0.1688], ["Ga", 0.5, 0.8333, 0.1688], ["Ga", 0.5, 0.3333, 0.1688], ["Ga", 0.6667, 0.6667, 0.1688], ["Ga", 0.8333, 1.0, 0.1688], ["Ga", 0.6667, 0.1667, 0.1688], ["Ga", 0.8333, 0.5, 0.1688], ["Ga", 0.0, 0.8333, 0.1688], ["Ga", 1.0, 0.3333, 0.1688], ["N", 0.0, 0.5, 0.1826], ["N", 0.1667, 0.8333, 0.1826], ["N", 0.0, 0.0, 0.1826], ["N", 0.1667, 0.3333, 0.1826], ["N", 0.3333, 0.6667, 0.1826], ["N", 0.3333, 0.1667, 0.1826], ["N", 0.5, 0.5, 0.1826], ["N", 0.6667, 0.8333, 0.1826], ["N", 0.5, 0.0, 0.1826], ["N", 0.6667, 0.3333, 0.1826], ["N", 0.8333, 0.6667, 0.1826], ["N", 0.8333, 0.1667, 0.1826], ["Ga", 0.0, 0.5, 0.225], ["Ga", 0.1667, 0.8333, 0.225], ["Ga", 0.0, 0.0, 0.225], ["Ga", 0.1667, 0.3333, 0.225], ["Ga", 0.3333, 0.6667, 0.225], ["Ga", 0.3333, 0.1667, 0.225], ["Ga", 0.5, 0.5, 0.225], ["Ga", 0.6667, 0.8333, 0.225], ["Ga", 0.5, 0.0, 0.225], ["Ga", 0.6667, 0.3333, 0.225], ["Ga", 0.8333, 0.6667, 0.225], ["Ga", 0.8333, 0.1667, 0.225], ["N", 0.1667, 0.6667, 0.2389], ["N", 0.3333, 1.0, 0.2389], ["N", 0.1667, 0.1667, 0.2389], ["N", 0.3333, 0.5, 0.2389], ["N", 0.5, 0.8333, 0.2389], ["N", 0.5, 0.3333, 0.2389], ["N", 0.6667, 0.6667, 0.2389], ["N", 0.8333, 1.0, 0.2389], ["N", 0.6667, 0.1667, 0.2389], ["N", 0.8333, 0.5, 0.2389], ["N", 0.0, 0.8333, 0.2389], ["N", 1.0, 0.3333, 0.2389], ["H", 0.3333, 1.0, 0.261], ["H", 0.1667, 0.1667, 0.261], ["H", 0.3333, 0.5, 0.261], ["H", 0.5, 0.8333, 0.261], ["H", 0.6667, 0.6667, 0.261], ["H", 0.6667, 0.1667, 0.261], ["H", 0.8333, 0.5, 0.261], ["H", 0.0, 0.8333, 0.261], ["H", 1.0, 0.3333, 0.261], ["O", 0.0936, 0.3692, 0.835], ["O", 0.7951, 0.9455, 0.847], ["Si", 0.1276, 0.2518, 0.8482], ["O", 0.007, 0.4962, 0.9578], ["O", 0.2045, 0.8133, 0.7945], ["Si", 0.0002, 0.6781, 0.8689], ["O", 0.1492, 0.4844, 0.9024], ["Y", 0.5692, 0.8536, 0.8512], ["O", 0.5095, 0.7216, 0.899], ["O", 0.5117, 0.2613, 0.8411], ["O", 0.4811, 0.996, 0.6438], ["O", 0.582, 0.8388, 0.804], ["O", 0.0309, 0.9456, 0.6812], ["O", 0.9974, 0.5379, 0.6494], ["Si", 0.0645, 0.311, 0.7223], ["O", 0.8371, 0.1428, 0.9613], ["O", 0.4646, 0.5949, 0.7065], ["O", 0.3248, 0.1187, 0.6484], ["O", 0.7547, 0.8007, 0.7581], ["O", 0.3625, 0.6737, 0.846], ["Y", 0.0839, 0.9032, 0.8105], ["O", 0.8443, 0.3158, 0.9078], ["Y", 0.1908, 0.6527, 0.9348], ["O", 0.0608, 0.5991, 0.849], ["O", 0.1707, 0.8216, 0.9587], ["O", 0.3447, 0.9488, 0.6905], ["Si", 0.7014, 0.5888, 0.8781], ["O", 0.3314, 0.7081, 0.7637], ["Si", 0.7546, 0.1053, 0.7292], ["Y", 0.9358, 0.38, 0.8639], ["O", 0.0326, 0.8284, 0.8568], ["Y", 0.9511, 0.9645, 0.8788], ["O", 0.4753, 0.1245, 0.9069], ["O", 0.3301, 0.2048, 0.9606], ["O", 0.6911, 0.3393, 0.6496], ["Si", 0.7653, 0.6824, 0.777], ["O", 0.9462, 0.5552, 0.7118], ["Y", 0.652, 0.9975, 0.6712], ["O", 0.1867, 0.3362, 0.9606], ["O", 0.0218, 0.5002, 0.7823], ["O", 0.9863, 0.0096, 0.9623], ["Y", 0.3459, 0.5367, 0.88], ["Y", 0.4666, 0.4201, 0.8158], ["O", 0.3116, 0.1418, 0.7158], ["O", 0.4781, 0.0148, 0.96], ["Y", 0.6479, 0.1529, 0.9325], ["Y", 0.3006, 0.5126, 0.6721], ["O", 0.3331, 0.6777, 0.6471], ["Si", 0.8457, 0.002, 0.9504], ["Si", 0.8153, 0.5644, 0.7259], ["O", 0.2975, 0.3365, 0.8538], ["O", 0.793, 0.647, 0.9585], ["Y", 0.6476, 0.6568, 0.6747], ["Y", 0.285, 0.0165, 0.9342], ["Y", 0.2076, 0.5831, 0.8126], ["Y", 0.1793, 0.1551, 0.6793], ["O", 0.7018, 0.863, 0.9611], ["Y", 0.942, 0.9257, 0.7278], ["Y", 0.021, 0.2872, 0.9238], ["Y", 0.8106, 0.9544, 0.7988], ["Y", 0.4243, 0.5834, 0.7544], ["Si", 0.3373, 0.9802, 0.6565], ["O", 0.3408, 0.3696, 0.9145], ["Y", 0.0055, 0.7289, 0.6744], ["O", 0.0709, 0.1664, 0.7209], ["O", 0.1972, 0.0702, 0.8981], ["O", 0.1896, 0.3067, 0.6473], ["O", 0.0784, 0.386, 0.6921], ["O", 0.5992, 0.2156, 0.7902], ["O", 0.3969, 0.0076, 0.7463], ["O", 0.8657, 0.633, 0.7588], ["O", 0.1916, 0.4066, 0.744], ["O", 0.6866, 0.061, 0.7609], ["Si", 0.2893, 0.9858, 0.7205], ["O", 0.3648, 0.2593, 0.7802], ["O", 0.8218, 0.1655, 0.6494], ["O", 0.7766, 0.9888, 0.712], ["O", 0.0384, 0.9964, 0.7723], ["O", 0.3566, 0.6653, 0.9599], ["O", 0.7637, 0.2715, 0.8329], ["O", 0.4831, 0.5062, 0.6487], ["O", 0.608, 0.5504, 0.78], ["O", 0.6322, 0.4826, 0.906], ["O", 0.6908, 0.3303, 0.9589], ["O", 0.0977, 0.1122, 0.8302], ["Y", 0.4018, 0.2445, 0.8838], ["O", 0.0342, 0.6738, 0.9032], ["Y", 0.846, 0.2942, 0.7847], ["Y", 0.498, 0.2435, 0.75], ["O", 0.6656, 0.8328, 0.649], ["O", 0.1319, 0.8554, 0.7257], ["O", 0.5218, 0.0242, 0.8315], ["O", 0.5783, 0.5571, 0.8553], ["O", 0.7788, 0.742, 0.8939], ["Y", 0.1198, 0.6797, 0.7552], ["Si", 0.5947, 0.192, 0.8258], ["Si", 0.334, 0.349, 0.9488], ["O", 0.1925, 0.8488, 0.6444], ["O", 0.8532, 0.7602, 0.8057], ["O", 0.9043, 0.2596, 0.7351], ["O", 0.8277, 0.559, 0.8671], ["O", 0.8168, 0.6912, 0.7071], ["O", 0.8279, 0.6793, 0.6476], ["Y", 0.1534, 0.2307, 0.7772], ["O", 0.4744, 0.4818, 0.9622], ["O", 0.6786, 0.1538, 0.7055], ["Y", 0.615, 0.6702, 0.9323], ["O", 0.673, 0.4195, 0.7266], ["Y", 0.8522, 0.3573, 0.6764], ["Y", 0.8322, 0.5115, 0.9309], ["Y", 0.4629, 0.9246, 0.7844], ["O", 0.942, 0.1778, 0.7911], ["O", 0.8568, 0.0283, 0.9162], ["O", 0.3171, 0.469, 0.7957], ["O", 0.0332, 0.2104, 0.8778]]}, "definitions": "The barrier for holes is the channel's valence edge less the insulator's, and that for electrons is the insulator's conduction edge less the channel's. By our own rule, the glass's valence edge passes over one filled level for every 20 anions, which in oxides usually puts it 0.2 to 0.7 eV under the highest, and with nitrogen can put it further. Its conduction edge passes over up to as many empty levels that are spread over fewer than ten atoms.", "run_times": ["r²SCAN and HSE06 on the channel's crystal (4 atoms): 11 s on 16 vCPUs (Intel Xeon).", "melt, quench and vibrations of the glass with PET-MAD, 6 runs (106 atoms): 1,943 to 2,225 s each on 4 vCPUs (AMD EPYC).", "r²SCAN relaxation of the glass in the DFT code, 6 runs (106 atoms): 108 to 1,017 s each on 16 vCPUs (AMD EPYC, Intel Xeon).", "levels of the glass in the DFT code, once with HSE06 and twice with dielectric-dependent PBE0, 6 runs (106 atoms): 289 to 596 s each on 16 vCPUs (AMD EPYC, Intel Xeon).", "melt and quench of the insulator on the channel with PET-MAD, 10 runs (283 atoms): 672 to 2,338 s each on 16 vCPUs (AMD EPYC, Intel Xeon).", "r²SCAN relaxation of the stack in the DFT code, 10 runs (373 atoms): 312 to 608 s each on 16 vCPUs (AMD EPYC, Intel Xeon)."]}